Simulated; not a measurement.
{"formula": "BaCeCuSe3", "space_group": "Cmcm", "property": "electric field gradients and quadrupole couplings", "method": {"name": "r²SCAN+rVV10", "program": "dft", "known_error": "In our tests on 74 crystals, none a known magnet or with a U, 83 quadrupole couplings lay typically 10% from the measured ones, but small ones can be far off, and in four salts with nearly degenerate d orbitals Fe's Mössbauer splittings were mostly 1.6 to 3 times too large."}, "notes": ["The gradients are for atoms at rest. Vzz is the tensor's principal value of largest size. A coupling is the size of eQVzz/h, for the isotope's tabulated quadrupole moment Q (Stone, IAEA, INDC(NDS)-0833, 2021). A site's number counts its element's sites in the structure's order.", "Spin–orbit coupling is left out, which can move the gradients at and beside Ce. In our tests it moved some heavy elements' by next to nothing, and Bi's in Bi₂Se₃ by over half.", "The gradients are those of the magnetic state, whose order, uneven filling of the orbitals or slight distortion can give a site a gradient or an asymmetry that the structure's symmetry forbids. Where it makes a site's atoms differ, the largest is given. An NQR line leaves out the hyperfine field of that order, which would split it.", "The remaining notes are on the crystal's structure and ground state.", "r²SCAN leaves the 4f electron of trivalent Ce at the Fermi level, which can make an insulator a metal. A partly filled 4f shell has several states in r²SCAN, and a calculation can end in one that is up to 0.1 eV per atom above the lowest.", "Beside the open 4f shell of trivalent Ce, Eu or Yb, the gap in r²SCAN+rVV10 usually opens at the 4f levels, and was 4 to 8 times too narrow in our tests on five oxides.", "r²SCAN+rVV10 can choose the wrong magnetic order, or give one to a crystal that really has none."], "caution": "Some of these results are doubtful; see the notes after them.", "values": {"sites": {"Ba": {"Vzz_1e21_V_per_m2": 2.93, "asymmetry": 0.8, "isotope": "137Ba", "quadrupole_coupling_size_MHz": 16.7, "highest_NQR_line_MHz": 9.2}, "Ce": {"Vzz_1e21_V_per_m2": null}, "Cu": {"Vzz_1e21_V_per_m2": -1.49, "asymmetry": 0.24, "Vzz_axis": "along c", "isotope": "63Cu", "quadrupole_coupling_size_MHz": 7.95, "highest_NQR_line_MHz": 4.01}, "Se1": {"Vzz_1e21_V_per_m2": -11.2, "asymmetry": 0.98}, "Se2": {"Vzz_1e21_V_per_m2": 11.2, "asymmetry": 0.1}}}, "structure": {"cell": {"a": 4.252, "b": 13.88, "c": 11.006}, "sites": [["Ba", "4c", 0, 0.2547, 0.25], ["Ce", "4a", 0, 0, 0], ["Cu", "4c", 0, 0.5335, 0.25], ["Se", "4c", 0, 0.932, 0.25], ["Se", "8f", 0, 0.3615, 0.5706]], "relaxed_in": "r²SCAN+rVV10", "starting_structure": "a calculated one from the Open Quantum Materials Database"}, "ground_state": {"method": "r²SCAN+rVV10", "program": "dft", "energy_above_hull_meV_per_atom": 0, "magnetic_order": "antiferromagnetic", "kind_of_order_is_decided_in_this_method": false}, "notes_on_the_results": {"notes": ["In 10²¹ V/m², Vzz comes out as +2.7 (asymmetry 0.66) at Ce. That isn't given as a value, since the f shell may be partly filled, and this calculation can't be relied on for which of its orbitals are filled.", "By Löwdin's projections, Cu's d orbitals hold 9.80 electrons, and dxy + dx²−y² − (dxz + dyz)/2 − dz² is +0.02, with z along the axis of Vzz. These counts move charge from anions to cations, so they compare only between sites with like neighbours, and to about 0.03 electron. A positive imbalance makes Vzz more positive, but uneven p orbitals, which aren't counted, often outweigh it.", "Where the asymmetry is near 1, Vzz's sign and axis say little.", "The remaining notes are on the crystal's structure and ground state.", "The magnetic order is undecided, since the states that were compared may fill their orbitals differently.", "An earlier run with moments ended about 16 meV per atom below the ground state that is given, in a state of the electrons that the final runs didn't find again. So the crystal's energy is probably too high by about that, and the differences between its magnetic orders are in doubt."]}, "run_times": {"this_property": ["r²SCAN+rVV10 single point with electric field gradients (24 atoms, 60 k-points, spin-polarised): 3.9 min on 16 vCPUs (Intel Xeon).", "r²SCAN+rVV10 single point (24 atoms, 60 k-points, spin-polarised): 4.8 min on 16 vCPUs (Intel Xeon).", "Together these used 2.3 vCPU-hours."]}}